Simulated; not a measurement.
{"formula": "LaScNpO6", "space_group": "P-31c", "property": "electric field gradients and quadrupole couplings", "method": {"name": "r²SCAN+U (U = 1 eV on Np)", "program": "dft", "known_error": "In our tests on 74 crystals, none a known magnet or with a U, 83 quadrupole couplings lay typically 10% from the measured ones, but small ones can be far off, and in four salts with nearly degenerate d orbitals Fe's Mössbauer splittings were mostly 1.6 to 3 times too large."}, "notes": ["The gradients are for atoms at rest. Vzz is the tensor's principal value of largest size. A coupling is the size of eQVzz/h, for the isotope's tabulated quadrupole moment Q (Stone, IAEA, INDC(NDS)-0833, 2021).", "Spin–orbit coupling is left out, which can move the gradients at and beside Np. In our tests it moved some heavy elements' by next to nothing, and Bi's in Bi₂Se₃ by over half.", "The gradients are those of the magnetic state, whose order, uneven filling of the orbitals or slight distortion can give a site a gradient or an asymmetry that the structure's symmetry forbids. Where it makes a site's atoms differ, the largest is given. An NQR line leaves out the hyperfine field of that order, which would split it.", "The remaining notes are on the crystal's structure and ground state.", "The ground state's moments on neptunium are the spins alone, without the orbital moments that spin–orbit coupling brings. The real moments on neptunium, and their order, may be quite different, or they may vanish.", "With spin–orbit coupling a gap in r²SCAN+U is usually too narrow, so it needn't be nearer the real one than the gap without.", "r²SCAN+U can choose the wrong magnetic order, or give one to a crystal that really has none."], "caution": "The crystal's structure or ground state is in some doubt; see the notes after the results.", "structure": {"cell": {"a": 5.547, "c": 10.132}, "sites": [["La", "2b", 0, 0, 0], ["Sc", "2c", "1/3", "2/3", 0.25], ["Np", "2d", "2/3", "1/3", 0.25], ["O", "12i", 0.0066, 0.3645, 0.6416]], "relaxed_in": "r²SCAN+U (U = 1 eV on Np)", "starting_structure": "a calculated one from the Alexandria database"}, "values": {"sites": {"La": {"Vzz_1e21_V_per_m2": -1.38, "asymmetry": 0.0, "isotope": "139La", "quadrupole_coupling_size_MHz": 6.85, "highest_NQR_line_MHz": 1.47}, "Sc": {"Vzz_1e21_V_per_m2": 1.88, "asymmetry": 0.0, "Vzz_axis": "along c", "isotope": "45Sc", "quadrupole_coupling_size_MHz": 9.98, "highest_NQR_line_MHz": 2.14}, "Np": {"Vzz_1e21_V_per_m2": null}, "O": {"Vzz_1e21_V_per_m2": 2.31, "asymmetry": 0.54, "isotope": "17O", "quadrupole_coupling_size_MHz": 1.43, "highest_NQR_line_MHz": 0.408}}}, "ground_state": {"method": "r²SCAN+U", "program": "dft", "energy_above_hull_meV_per_atom": 17, "magnetic_order": "ferromagnetic", "kind_of_order_is_decided_in_this_method": false}, "notes_on_the_results": {"notes": ["In 10²¹ V/m², Vzz comes out as +32.8 (asymmetry 0.00) at Np. That isn't given as a value, since the f shell may be partly filled, and this calculation can't be relied on for which of its orbitals are filled.", "The remaining notes are on the crystal's structure and ground state.", "The magnetic order is undecided, since the lowest states are too close to rank with confidence.", "The gap depends on the order: in r²SCAN+U and on the same k-points, another state, with opposed spins and no net moment, has a gap that is 0.10 eV wider.", "The electrons with a U may settle in several states, and this is the lowest that a search found in this cell."]}, "run_times": {"this_property": ["r²SCAN+U single point with electric field gradients (18 atoms, 196 k-points, spin-polarised): 28 s on 16 vCPUs (Intel Xeon)."]}}